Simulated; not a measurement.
{"formula": "MgCuGa", "space_group": "Imma", "property": "orbital make-up of the electronic states", "method": {"name": "r²SCAN, with Löwdin's projections of the states", "program": "our DFT code", "known_error": "In our tests on 61 crystals, our DFT code and VASP agreed within 0.05 eV on a centre and 1 point on a share nine times in ten, but another choice of orbitals often changes a share by 10 to 60% of itself, and typically moves a centre by 0.1 eV, or by 0.3 for an early metal's d and 0.7 for a metal's p."}, "notes": ["Our DFT code projects the states on free atoms' orbitals, made orthogonal by Löwdin's method, and our own script averages over energy, so counts and shares are approximate.", "A shell's centre is the mean energy of the middle 80% of its filled states, over all its element's atoms, and its marks are the means around their 10% and 90% points. Its count includes its share of the bonds, so a formally empty shell has one too.", "Energies are from the Fermi level, and states are counted down to −12 eV, or −17 for Ga 4s and Ga 4p. A shell may have gaps between its marks, so its centre is a mean and needn't be a level. Weight in a distant band can pull a mark far out, and the centre too.", "Densities of states are of both spins, and are converged to about 5%, except beside narrow peaks and in dips. Those at the Fermi level are averaged over about 0.1 eV, so beside a steep edge they take in its tail.", "The rest of the states lies in shells that aren't named, such as most elements' outer s, or in no orbital, as between the atoms. Most metals' empty p shells aren't projected on, so their neighbours' counts and shares take in part of that weight."], "structure": {"cell": {"a": 5.092, "b": 5.186, "c": 6.98}, "sites": [["Mg", "4e", 0, 0.25, 0.619], ["Cu", "4c", 0.25, 0.25, 0.25], ["Ga", "4a", 0, 0, 0]], "relaxed_in": "r²SCAN", "starting_structure": "a calculated one from the Alexandria database"}, "values": {"filled_shells": {"Cu 3d": {"electrons_per_atom": 9.7, "centre_eV": -3.81, "lower_mark_eV": -4.7, "upper_mark_eV": -2.8}, "Ga 4s": {"electrons_per_atom": 1.3, "centre_eV": -7.31, "lower_mark_eV": -10.3, "upper_mark_eV": -2.0}, "Ga 4p": {"electrons_per_atom": 3.1, "centre_eV": -3.87, "lower_mark_eV": -7.8, "upper_mark_eV": -1.0}}, "states_at_the_fermi_level_per_eV_per_atom": 0.25, "mean_states_per_eV_per_atom_in_ranges_from_the_fermi_level": {"−1.5 to 0 eV": 0.25, "−0.3 to 0 eV": 0.22, "0 to 0.3 eV": 0.29, "0 to 1.5 eV": 0.29}, "shares_at_the_fermi_level_percent": {"Ga 4p": 39, "Ga 4s": 13, "Cu 3d": 10, "the rest": 37}, "states_at_the_fermi_level_per_eV_per_atom_of_its_element": {"Cu 3d": 0.08, "Ga 4s": 0.098, "Ga 4p": 0.3}}, "ground_state": {"method": "r²SCAN", "program": "our DFT code", "energy_above_hull_meV_per_atom": 19, "magnetic_order": "none"}, "notes_on_the_results": {"notes": ["Within 1.5 eV of the Fermi level the density of states, per eV and atom and averaged over about 0.1 eV, is highest (0.34) at the lower end of that range. Within 1.5 eV of the Fermi level it is lowest (0.22) at −0.20 eV.", "The remaining notes are on the crystal's structure and ground state.", "The crystal lies 19 meV per atom above another structure of this formula, one from our own calculations in space group Cmcm."]}, "run_times": {"this_property": ["Our DFT code, r²SCAN single point with density of states (6 atoms, 10×10×10 k-mesh, 18×18×18 k-mesh for the density of states): 21 s on 16 vCPUs (AMD EPYC)."]}}